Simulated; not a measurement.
{"formula": "La5TaN6", "space_group": "C2/m", "property": "orbital make-up of the electronic states", "method": {"name": "r²SCAN, with Löwdin's projections of the states", "program": "our DFT code", "known_error": "In our tests on 61 crystals, our DFT code and VASP agreed within 0.05 eV on a centre and 1 point on a share nine times in ten, but another choice of orbitals often changes a share by 10 to 60% of itself, and typically moves a centre by 0.1 eV, or by 0.3 for an early metal's d and 0.7 for a metal's p."}, "notes": ["Our DFT code projects the states on free atoms' orbitals, made orthogonal by Löwdin's method, and our own script averages over energy, so counts and shares are approximate.", "A shell's centre is the mean energy of the middle 80% of its filled states, over all its element's atoms, and its marks are the means around their 10% and 90% points. Its count includes its share of the bonds, so a formally empty shell has one too.", "What a shell has below the lowest energy that is counted, as in the 2s bands of N, O and F, is left out, so its count can be short.", "Energies are from the Fermi level, and states are counted down to −12 eV. A shell may have gaps between its marks, so its centre is a mean and needn't be a level. Weight in a distant band can pull a mark far out, and the centre too.", "Densities of states are of both spins, and are converged to about 5%, except beside narrow peaks and in dips. Those at the Fermi level are averaged over about 0.1 eV, so beside a steep edge they take in its tail.", "The rest of the states lies in shells that aren't named, such as most elements' outer s, or in no orbital, as between the atoms. Most metals' empty p shells aren't projected on, so their neighbours' counts and shares take in part of that weight.", "The d shell of La is wide enough to take in part of the neighbours' states, so its weight in the filled states and at the Fermi level can be too high.", "The f shell of La is empty in the free atom, so its count is mixed in from other states, and its weight in the filled states and at the Fermi level depends much on the projection.", "These states are calculated without spin–orbit coupling, which would split Ta 5d."], "structure": {"cell": {"a": 6.247, "b": 10.846, "c": 6.188, "beta": 109.19}, "sites": [["La", "2a", 0, 0, 0], ["La", "4g", 0, 0.337, 0], ["La", "4h", 0, 0.1675, 0.5], ["Ta", "2d", 0, 0.5, 0.5], ["N", "4i", 0.2868, 0, 0.7277], ["N", "8j", 0.215, 0.3582, 0.7164]], "relaxed_in": "r²SCAN", "starting_structure": "a calculated one from the Alexandria database"}, "values": {"filled_shells": {"La 5d": {"electrons_per_atom": 1.5, "centre_eV": -2.94, "lower_mark_eV": -4.6, "upper_mark_eV": -0.5}, "La 4f": {"electrons_per_atom": 0.2, "centre_eV": -2.47, "lower_mark_eV": -4.3, "upper_mark_eV": -0.8}, "Ta 5d": {"electrons_per_atom": 2.7, "centre_eV": -3.96, "lower_mark_eV": -4.6, "upper_mark_eV": -2.5}, "N 2p": {"electrons_per_atom": 4.0, "centre_eV": -3.15, "lower_mark_eV": -4.6, "upper_mark_eV": -1.9}}, "states_at_the_fermi_level_per_eV_per_atom": 0.25, "mean_states_per_eV_per_atom_in_ranges_from_the_fermi_level": {"−1.5 to 0 eV": 0.11, "−0.3 to 0 eV": 0.22, "0 to 0.3 eV": 0.29, "0 to 1.5 eV": 0.4}, "shares_at_the_fermi_level_percent": {"La 5d": 70, "N 2p": 13, "La 4f": 10, "Ta 5d": 3, "the rest": 4}, "states_at_the_fermi_level_per_eV_per_atom_of_its_element": {"La 5d": 0.42, "La 4f": 0.059, "Ta 5d": 0.1, "N 2p": 0.064}}, "ground_state": {"method": "r²SCAN", "program": "our DFT code", "energy_above_hull_meV_per_atom": 40, "magnetic_order": "none"}, "notes_on_the_results": {"notes": ["Within 1.5 eV of the Fermi level the density of states, per eV and atom and averaged over about 0.1 eV, is highest (0.55) at +1.45 eV. Within 1.5 eV of the Fermi level it is lowest (0.011) at −1.35 eV."]}, "run_times": {"this_property": ["Our DFT code, r²SCAN single point with density of states (12 atoms, 294 k-points, 1,859-point k-mesh for the density of states): 45 s on 16 vCPUs (AMD EPYC)."]}}